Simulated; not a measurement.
{"formula": "Hf", "space_group": "P6_3/mmc", "property": "relaxed structure and ground state", "method": {"name": "r²SCAN0", "program": "dft", "in_general": "The crystal is relaxed with density functional theory in a plane-wave PAW code, using r²SCAN0, a hybrid of r²SCAN with a quarter of exact exchange, with spin. DFT starts from a learned potential's guess (PET-MAD or PET-OMat) where that lies near the starting structure, and from the starting structure too where the guess goes far. A few collinear magnetic orders are tried wherever a moment survives, and the relaxation keeps the starting symmetry unless such an order lowers it. All this is at 0 K, for perfectly ordered crystals, without zero-point energy, spin–orbit coupling, a Hubbard U or long-range dispersion forces. Here r²SCAN relaxes each crystal first and searches its magnetic orders. r²SCAN0 then relaxes it again on a coarser k-mesh, and its energy is corrected to the usual mesh by the change that r²SCAN shows between the two. In HSE06, where we tested it, that leaves an error of about 2 meV per atom in an insulator, and up to 20 in a metal. Where both functionals give a crystal no moments and a gap of over 0.15 eV, and r²SCAN shows that the coarser mesh displaces its structure, that is corrected in the same way."}, "notes": ["r²SCAN0 began from r²SCAN's result, and ran on a coarser k-mesh. Its energy is corrected to the usual mesh by the change that r²SCAN shows between the two, which in a metal leaves it uncertain by 5 to 20 meV per atom."], "values": {"volume_Å3_per_atom": 22.71, "density_g_per_cm3": 13.05, "formation_energy_eV_per_atom": 0.0, "band_gap_eV": 0.0, "magnetic_order": "none"}, "structure": {"cell": {"a": 3.217, "c": 5.067}, "sites": [["Hf", "2c", "1/3", "2/3", 0.25]], "relaxed_in": "r²SCAN0", "starting_structure": "a measured one from the Crystallography Open Database", "before_relaxation": {"space_group": "P6_3/mmc", "cell": {"a": 3.196, "c": 5.051}, "sites": [["Hf", "2c", "1/3", "2/3", 0.25]]}}, "measured": ["Measured at an unlisted temperature: a = 3.196 Å and c = 5.051 Å (Russell, Journal of Applied Physics 24, 232, 1953; COD 1539076). The relaxed volume is 1.6% larger."], "notes_on_the_results": {"notes": ["Relaxed Hf: space group P6_3/mmc, 2 atoms in the primitive cell, 22.71 Å³ per atom, 13.05 g/cm³", "Neighbours: Hf has 12 Hf (6 at 3.14 and 6 at 3.22 Å) [anticuboctahedron].", "Formation energy: 0.000 eV per atom, from hcp Hf (space group P6_3/mmc).", "Magnetism: no moments. No lower state with moments came from a search in r²SCAN.", "r²SCAN had relaxed the crystal to 22.36 Å³ per atom.", "Band gap (r²SCAN0): none, so it is a metal."]}, "run_times": {"this_calculation": ["r²SCAN single point, 5 runs (2 atoms): from 2 s (1,152 k-points) to 21 s (1,521 k-points, spin-polarised, light settings) on 4 vCPUs (AMD EPYC), summing to 39 s.", "r²SCAN relaxation, 2 runs (2 atoms): 34 s (2,560 k-points, 5 steps) and 43 s (5,733 k-points, 4 steps) on 4 vCPUs.", "r²SCAN0 relaxation (2 atoms, 1,152 k-points, 4 steps): 4.8 min on 16 vCPUs (Intel Xeon).", "Together these used 84 vCPU-minutes."]}}